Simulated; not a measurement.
{"formula": "ScF3", "space_group": "Pm-3m", "property": "the electronic and static permittivities, Born charges and optical vibrations at Γ", "method": {"name": "the dielectric response, starting from the crystal as relaxed in BLYP", "program": "our DFT code", "run_in": "BLYP", "as_run": ["Our DFT code calculated the response to a field and the vibrations at Γ by perturbation theory in BLYP, for the relaxed crystal."], "by_quantity": ["birefringence: BLYP, of the electrons alone, at long wavelengths; in size", "refractive index: BLYP, of the electrons alone, at long wavelengths"], "in_general": "Perturbation theory gives the electronic permittivity and, except in most magnets, the Born charges. Where it can't take the ground state's functional, another stands in. Harmonic vibrations give the ions' part. Against measurements, r²SCAN's electronic permittivity was typically 5% off (HSE06's 2%), at worst 31% high or 66% low, and the top frequency 3%. Across 120 crystals, r²SCAN's static permittivity was typically 4% off below 20, and 21% above. Our DFT code gives the electrons' response and force constants. A repeat uses VASP. Our own scripts take slopes where runs give only forces or Berry phases, impose symmetry and sum rules, find the modes, and apply Gonze and Lee's formulas."}, "notes": ["Our DFT code calculated the response to a field and the vibrations at Γ by perturbation theory in BLYP, for the relaxed crystal."], "structure": {"cell": {"a": 4.088}, "sites": [["Sc", "1a", 0, 0, 0], ["F", "3d", 0.5, 0, 0]], "relaxed_in": "BLYP", "starting_structure": "a measured one from the Crystallography Open Database"}, "values": {"electronic_permittivity": 2.21, "static_permittivity": 8.4, "refractive_index": 1.487, "birefringence": 0, "lowest_optical_vibration_at_Γ_in_cm⁻¹": 136, "highest_vibration_at_Γ_without_the_longitudinal_shift_in_cm⁻¹": 421, "highest_vibration_at_Γ_with_the_longitudinal_shift_in_cm⁻¹": 631}, "notes_on_the_results": {"notes": ["Electronic permittivity ε∞, with the ions held: 2.21. Well below the gap and above the vibrations, the mean gives a refractive index of 1.487.", "Born charges in e, as means over directions: Sc +3.96, F −1.32 (principal values −2.65, −0.66 and −0.66).", "Static permittivity, with the ions free and the cell held: 8.36. Of the 6.15 that the ions add to the mean, 3.93 comes from the vibration at 199 cm⁻¹ (kinetic energy 60% F and 40% Sc) and 2.22 from that at 421 cm⁻¹ (84% F and 16% Sc). The polar vibrations' mean frequency, weighted by what each adds and taken over inverse squares, is 235 cm⁻¹.", "Optical vibrations at Γ, without the longitudinal shift, in cm⁻¹: 136 (×3), 199* (×3), 421* (×3). Those marked * are infrared-active. The lowest one's kinetic energy is 100% F, and the highest one's 84% F and 16% Sc. With the field that a long polar wave brings, the highest frequency in any direction is 631 cm⁻¹, and that vibration's kinetic energy is 64% F and 36% Sc."]}, "run_times": {"this_calculation": ["Our DFT code, BLYP DFPT Γ-point phonons, permittivity and Born charges with their ground state (4 atoms, 128 k-points): 10 s on 4 vCPUs (Intel Xeon)."]}}